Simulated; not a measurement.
{"formula": "CaMnAl4", "space_group": "Pmma", "property": "relaxed structure and formation energy", "method": {"name": "r²SCAN", "program": "dft", "known_error": "On magnetic metals in our tests, it missed measured formation enthalpies by 0.08 eV per atom and volumes by 2% on average. Its competing phases and elements may have used any of our builds. Put on one zero, their energies agreed within 0.13 meV per atom in nine of ten, but about one magnetic run in fifty ended in another state."}, "notes": ["A learned potential took the relaxation's first steps, and DFT finished it. No distortion of lower symmetry was looked for, except any that an order of spins or orbitals brings, so the crystal may be unstable against one.", "The hull is built from a list of measured and predicted phases of these elements, in the same method. Most of those were relaxed by a learned potential and then loosely by DFT, which in a few left the potential's cell as it was.", "In our tests the cohesive energies of 22 transition metals missed by 0.4 eV per atom on average, and a compound carries its elements' errors in proportion.", "The states at the Fermi level are averaged over about 0.1 eV.", "A label such as Al1 counts that element's sites, in the structure's order.", "The formation energy is relative to fcc Ca, antiferromagnetic δ-Mn (lower in r²SCAN than its usual form) and fcc Al.", "Our list of phases has no other structure of this formula, so none was compared.", "r²SCAN can give a metal moments that are too large, or that the real one lacks, and can choose the wrong order."], "structure": {"cell": {"a": 7.88, "b": 4.005, "c": 6.96}, "sites": [["Ca", "2e", 0.25, 0, 0.383], ["Mn", "2e", 0.25, 0, 0.8042], ["Al", "2a", 0, 0, 0], ["Al", "2f", 0.25, 0.5, 0.0432], ["Al", "4j", 0.0611, 0.5, 0.7007]], "relaxed_in": "r²SCAN", "before_relaxation": {"source": "a calculated one from the Alexandria database", "space_group": "Pmma", "cell": {"a": 7.969, "b": 3.941, "c": 7.005}, "sites": [["Ca", "2e", 0.25, 0, 0.3842], ["Mn", "2e", 0.25, 0, 0.8107], ["Al", "2a", 0, 0, 0], ["Al", "2f", 0.25, 0.5, 0.0449], ["Al", "4j", 0.0635, 0.5, 0.6996]]}}, "values": {"formation_energy_eV_per_atom": -0.242, "energy_above_hull_meV_per_atom": 71, "cohesive_energy_eV_per_atom": 3.52, "band_gap_eV": 0.0, "states_at_fermi_level_per_eV_per_atom": 0.39, "unenhanced_sommerfeld_coefficient_mJ_per_K2_per_mol_of_atoms": 0.92, "density_g_per_cm3": 3.07, "volume_Å3_per_atom": 18.3, "magnetic_order": "ferromagnetic", "kind_of_order_is_decided_in_this_method": true, "net_moment_μB_per_formula_unit": 2.43, "dimensions_of_bonding": 3, "is_polar": false, "nearest_neighbours_Å": {"Mn–Al": 2.4, "Ca–Mn": 2.93}, "neighbours": {"Ca": "1 Mn at 2.93 Å and 12 Al at 3.10 to 3.33 Å", "Mn": "8 Al (2 at 2.40 and 6 at 2.60 Å) and 1 Ca at 2.93 Å", "Al1": "2 Mn at 2.40 Å (180° apart), 8 Al (4 at 2.83 and 4 at 2.93 Å) and 2 Ca at 3.31 Å [cuboctahedron]", "Al2": "2 Mn at 2.60 Å, 8 Al (2 at 2.81, 4 at 2.83 and 2 at 3.03 Å) and 2 Ca at 3.10 Å [distorted cuboctahedron]", "Al3": "2 Mn at 2.60 Å, 6 Al at 2.81 to 3.03 Å and 4 Ca (2 at 3.22 and 2 at 3.33 Å)"}, "lowest_mixture_of_other_formulas": [{"formula": "CaAl2", "space_group": "Fd-3m", "share_of_atoms": 0.5, "formation_energy_eV_per_atom": -0.363, "structure_is_from": "the Materials Project"}, {"formula": "Mn3Al5", "space_group": "I4/mmm", "share_of_atoms": 0.356, "formation_energy_eV_per_atom": -0.283, "structure_is_from": "Alexandria"}, {"formula": "Mn3Al10", "space_group": "P6_3/mmc", "share_of_atoms": 0.144, "formation_energy_eV_per_atom": -0.214, "structure_is_from": "the Materials Project"}], "energy_above_that_mixture_meV_per_atom": 71}, "run_times": {"relaxation_and_ground_state": ["The learned potential PET-OMat, first guess at the structure, which DFT may not use (12 atoms): 10 s on 4 vCPUs (AMD EPYC).", "r²SCAN single point, 6 runs (12 atoms): from 10 s (54 k-points, spin-polarised) to 18 s (144 k-points, spin-polarised, light settings) on 4 vCPUs (AMD EPYC), summing to 83 s.", "r²SCAN single point, 19 runs (spin-polarised): from 7 s (24 atoms, 96 k-points, light settings) to 27 s (24 atoms, 210 k-points) on 16 vCPUs, summing to 3.8 min.", "r²SCAN relaxation, 3 runs (spin-polarised): from 13 s (12 atoms, 168 k-points, 6 steps) to 20 s (12 atoms, 400 k-points, 4 steps) on 16 vCPUs (AMD EPYC), summing to 52 s.", "r²SCAN single point with band energies (12 atoms, 400 k-points, bands at 198 k-points, spin-polarised): 22 s on 16 vCPUs (AMD EPYC).", "Together these used 86 vCPU-minutes."]}}